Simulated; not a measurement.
{"step": "CCCHCHO* → CHCHCC* + O*", "face": "Rh(100)", "about": "Part of a network of reactions for the thermal atomic layer deposition of Rh on itself. The slab was cut from the crystal at rev-vdW-DF2's lattice (a = 3.811 Å), and is 7.6 Å thick, with its lowest 60% of atoms held. In rev-vdW-DF2 its surface energy is 14% above that of the lowest face that was tried, (111). In rev-vdW-DF2's tests of this slab with Cl, CO and an adatom, a finer k-mesh than the energies' moved an energy of adsorption by up to 0.01 eV (0.6%), a wider cell (where the site was the same) by 0.007 eV (0.4%), and more held layers by 0.02 eV (1.1%), where the percentages are of those energies' mean size.", "method": "Plane-wave PAW DFT in our DFT code. rev-vdW-DF2 made the structures and vibrations, from starts that learned potentials proposed, and r²SCAN+rVV10, optB88-vdW and RPBE are single points on those structures. optB88-vdW is close kin to rev-vdW-DF2, so their agreement shows little, and RPBE has no dispersion, so it binds large fragments too weakly. A star marks what is adsorbed. Each fragment is alone in its cell on a clean face, where a film that grows is crowded and rough. Energies are electronic, with no zero-point energy unless they say so. The slab is Rh80, with its lowest 48 atoms held, in a cell of 1.16 nm² by 25 Å, with a dipole correction. Its k-mesh is 2×2 shifted for structures and 3×3 for energies, which are extrapolated from a Gaussian smearing of 0.2 eV. Each energy had a search for lower electronic states. rev-vdW-DF2's also tested for a magnet, and the other methods have spin only where it found one. Wavenumbers are with the slab held still, so by the reduced mass the stretch of a bond to one of its atoms is too low, by up to about half where that atom is much the lighter. Reactants and products are each at their lowest found, and apart, from runs that aren't among those timed here. Atoms count as bonded within 1.22 times the sum of their covalent radii plus 0.1 Å, and hollows of different stacking aren't told apart.", "search": "The learned potential PET-MAD began 18 scans and 40 guesses with the bonds half made, and refined the lowest, which it also tried at 24 other places. Another learned potential climbed from 32 copies of the lowest tops. DFT tried 4 of the lowest paths, and a lower one may exist. Moves between sites and conformers are taken to be faster than the step. One calculator jumped between all these structures, which is the likely cause of any warning on its trajectory's energy.", "known_errors": ["Against 15 barriers of small molecules on Ru, Rh, Ir and NiAl, derived from measurements (three are those of functionals that match molecular beams, one of them RPBE), the mean absolute error was 0.41 eV (46% of the mean size) in rev-vdW-DF2, 0.50 (55%) in r²SCAN+rVV10, 0.35 (39%) in optB88-vdW and 0.16 (18%) in RPBE. On average rev-vdW-DF2 put the 7 from the gas 0.56 eV (77%) too low, the 5 splittings on the surface 0.29 eV (31%) too low and the 3 recombinations 0.28 eV (22%) too high. In rev-vdW-DF2, 29 differences between them of over 0.2 eV (0.87 on average) were 58% off, and 86% had the right sign. So rev-vdW-DF2 missed our pass mark (0.2 eV and 25%, with differences under 50% off and 85% right in sign). RPBE met it. Trends between faces are barely tested. No measured case had a halogen, a precursor or a large ligand, or was on Mo or a silicide.", "A random 162 steps were searched again on PET-MAD alone, about three times as hard and from another seed. In rev-vdW-DF2 its top was over 0.1 eV lower (about 14% of a typical barrier) in 24, and that much higher in 11. Only 10 of the lower ones were converged saddles that lead to the products, and those were at most 0.5 eV lower.", "As a test of the program alone, VASP made r²SCAN+rVV10 single points on the same structures for 1099 steps of smaller fragments without spin. Its barriers differed from our DFT code's by a mean 0.004 eV (0.6% of their mean size), and by at most 0.03."], "outcome": "The top is a saddle that was converged on DFT's forces, with a negative curvature along its mode. DFT relaxations from its two sides gave the structures before and after it. Those could stop at 0.05 eV/Å, so either may be a shelf and no true minimum.", "top_above_the_reactants_eV": {"rev-vdW-DF2": 1.21, "r²SCAN+rVV10": 1.25, "optB88-vdW": 1.17, "RPBE": 1.3, "range": "0.13 eV, 11% of their mean size (0.08 eV without RPBE)"}, "reaction_energy_eV": {"rev-vdW-DF2": -0.15, "r²SCAN+rVV10": -0.25, "optB88-vdW": -0.12, "RPBE": 0.0, "range": "0.25 eV, 192% of their mean size (0.13 eV without RPBE)", "signs": "too near zero to tell"}, "rates": {"about": "By transition-state theory, at kT/h over the highest in free energy of the top and the two sides, with no tunnelling, diffusion or count of equivalent paths. Where two fragments meet, a constant is per site, and is to be multiplied by both coverages. The adsorbate's atoms vibrate harmonically on a rigid slab, with imaginary modes and those under 50 cm⁻¹ raised to that, which understates the entropy of what is loosely bound.", "°C": [200, 300, 400], "forward": {"rev-vdW-DF2_zero_point_change_to_the_top_eV": -0.06, "rev-vdW-DF2_prefactor_over_the_top_at_300_°C_per_s": "4.0e+12", "log10_rate_constant_per_s": {"rev-vdW-DF2": [0.3, 2.5, 4.0], "r²SCAN+rVV10": [-0.1, 2.1, 3.7], "optB88-vdW": [0.7, 2.8, 4.3], "RPBE": [-0.7, 1.7, 3.3], "range": [1.4, 1.1, 1.0], "range_without_RPBE": [0.8, 0.7, 0.6]}}, "backward": {"rev-vdW-DF2_zero_point_change_to_the_top_eV": 0.01, "rev-vdW-DF2_prefactor_over_the_top_at_300_°C_per_s": "2.4e+12", "log10_rate_constant_per_s": {"rev-vdW-DF2": [-2.2, 0.4, 2.1], "r²SCAN+rVV10": [-3.7, -0.9, 1.1], "optB88-vdW": [-1.5, 0.9, 2.6], "RPBE": [-1.6, 0.8, 2.5], "range": [2.2, 1.8, 1.5], "range_without_RPBE": [2.2, 1.8, 1.5]}}}, "in_rev-vdW-DF2": {"apart": {"CCCHCHO*": "C to 4 Rh; C to 2 Rh; C to 1 Rh (×2); O to 1 Rh", "CHCHCC*": "C to 4 Rh; C to 2 Rh (×2); C to 1 Rh", "O*": "O to 4 Rh"}, "along_the_path": {"before": {"eV_against_the_top_on_the_structures_mesh": -1.06, "parting_C5–O7_Å": 1.39, "bonded": "C to 2 Rh (×2); C to 1 Rh (×2); O to 2 Rh"}, "top": {"eV_against_the_top_on_the_structures_mesh": 0.0, "parting_C5–O7_Å": 2.28, "bonded": "C to 2 Rh (×2); C to 1 Rh (×2); O to 2 Rh"}, "after": {"eV_against_the_top_on_the_structures_mesh": -0.82, "parting_C5–O7_Å": 4.32, "bonded": "C to 3 Rh; C to 2 Rh (×2); C to 1 Rh; O to 4 Rh"}}, "at_the_top": {"bonds_to_the_slab_Å": {"C1–Rh(s)": [1.95, 1.95], "C2–Rh(s)": [2.02, 2.08], "C3–Rh(s)": [2.19], "C5–Rh(s)": [1.92], "O7–Rh(s)": [1.88, 2.0]}, "own_bonds_Å": {"C1–C2": 1.39, "C2–C3": 1.43, "C3–H4": 1.1, "C3–C5": 1.44, "C5–H6": 1.1}, "bader_charge_e": -1.09, "bader_charges_e": {"C1": -0.24, "C2": -0.22, "C3": -0.03, "H4": 0.08, "C5": -0.07, "H6": 0.09, "O7": -0.7}, "work_function_eV": {"clean": 5.37, "with_it": 5.05}, "d_band_centre_of_the_bonded_atoms_when_clean_eV": -1.69, "largest_move_of_a_slab_atom_Å": 0.27, "wavenumbers_cm-1": "225i 144 220 306 373 395 441 458 464 533 550 614 683 796 908 1052 1124 1248 1420 2987 3002", "structure_Å": "C1 0.00 0.00 1.16; C2 -1.35 -0.01 1.49; C3 -2.32 -0.84 2.11; H4 -2.01 -1.49 2.94; C5 -3.74 -0.69 1.88; H6 -4.44 -0.64 2.72; O7 -3.43 1.53 1.49; Rh(s) 0.93 -1.35 0.10; Rh(s) 0.87 1.40 0.12; Rh(s) -1.81 -1.46 0.07; Rh(s) -1.87 1.48 0.24; Rh(s) -4.47 -1.26 0.20; Rh(s) -4.65 1.43 0.06"}}, "run_times": ["a search for a fragment's poses with the learned potential PET-MAD (87 atoms): 1,098 s on 16 vCPUs (Intel Xeon).", "a search for a step's saddles with the learned potential PET-MAD (87 atoms): 802 s on 16 vCPUs (AMD EPYC).", "rev-vdW-DF2 search for a saddle and its ends in our DFT code, with the learned potential PET-MAD choosing the steps, 2 runs (87 atoms): 910 to 1,793 s each on 16 vCPUs (AMD EPYC, Intel Xeon).", "rev-vdW-DF2 relaxation of a slab in our DFT code (80 atoms): 67 s on 16 vCPUs (Intel Xeon).", "rev-vdW-DF2 single point on a slab in our DFT code, with a search for lower electronic states, 3 runs (80 to 87 atoms): 36 to 614 s each on 16 vCPUs (AMD EPYC).", "r²SCAN+rVV10 single point on a slab in our DFT code, with a search for lower electronic states, 2 runs (80 to 87 atoms): 157 to 189 s each on 16 vCPUs (AMD EPYC).", "optB88-vdW single point on a slab in our DFT code, with a search for lower electronic states, 2 runs (80 to 87 atoms): 129 to 188 s each on 16 vCPUs (Intel Xeon).", "RPBE single point on a slab in our DFT code, with a search for lower electronic states, 2 runs (80 to 87 atoms): 92 to 153 s each on 16 vCPUs (Intel Xeon).", "searches for saddles and their ends with a learned potential, and not DFT (87 atoms): 5 s on one shared H100.", "rev-vdW-DF2 force constants of an adsorbate by finite differences in our DFT code, 2 runs (87 atoms): 522 to 826 s each on 16 vCPUs (AMD EPYC, Intel Xeon)."]}